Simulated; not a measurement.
{"formula": "AgBi2SbS6", "space_group": "R3", "property": "surface energy and band edges", "of": {"face": "(0 0 0 1)", "terminations": ["half a plane of Bi, with Ag at 1.82 Å beneath it as cut", "half a plane of Bi, with 3 S at 0.82 Å beneath it as cut"]}, "method": {"name": "r²SCAN+rVV10 on a slab", "program": "dft"}, "notes": ["The cut leaves half of one plane on each side, and a face that ends in a whole plane can have very different values.", "The cut breaks 7.2 Bi–S (2.76 to 2.90 Å) bonds per nm², for the two new faces together.", "The slab's two sides differ, so its energy and stress are their means, and any pair of numbers is in the order of the terminations.", "The slab is bare and stoichiometric. A learned potential (PET-OMat) chose its cut.", "The values leave out spin–orbit coupling.", "The remaining notes are on the crystal's structure and ground state.", "r²SCAN+rVV10 puts Cu's and Ag's filled d levels too high, so such a compound's gap is typically 0.6 to 1.1 eV too narrow, and can close."], "caution": "Some of these results are doubtful; see the notes after them.", "structure": {"cell": {"a": 6.931, "c": 17.429}, "sites": [["Ag", "3a", 0, 0, 0], ["Bi", "3a", 0, 0, 0.2288], ["Bi", "3a", 0, 0, 0.7499], ["Sb", "3a", 0, 0, 0.4355], ["S", "9b", 0.0057, 0.4038, 0.1815], ["S", "9b", 0.0588, 0.6799, 0.0072]], "relaxed_in": "r²SCAN+rVV10", "starting_structure": "a calculated one from the Alexandria database", "slab": {"atoms": 80, "thickness_A": 23.2, "surface_cell": {"a": 6.93, "b": 12.0, "gamma": 90.0}}}, "values": {"mean_surface_energy_J_per_m2": null, "ionisation_energy_eV": null, "electron_affinity_eV": null}, "ground_state": {"method": "r²SCAN+rVV10", "program": "dft", "energy_above_hull_meV_per_atom": 69, "magnetic_order": "none"}, "notes_on_the_results": {"notes": ["As cut, the slab has an electric field inside, from a polar cut or from charge that passes between its sides, and it wasn't relaxed. Another termination of this face needn't have one. Such a field tilts a slab's levels, and makes its energy depend on its thickness. So its figures are unreliable, and none is given as a value."], "on_the_method": {"known_error": "None applies, since it gives no value."}}, "run_times": {"this_property": ["The learned potential PET-OMat, first guess at the structure, which DFT may not use (10 atoms): 11 s on 4 vCPUs (Intel Xeon).", "The learned potential PET-OMat, screening and relaxations of candidate slabs, 4 runs (at most 128 atoms): from 65 s (1 face) to 7.3 min (14 faces) on 16 vCPUs, summing to 11 min.", "r²SCAN+rVV10 single point, 27 runs: from 12 s (30 atoms, 9 k-points, cell with vacuum) to 6.6 min (50 atoms, 64 k-points, cell with vacuum) on 16 vCPUs, summing to 47 min.", "r²SCAN+rVV10 single point, 4 runs (10 atoms): from 21 s to 38 s (both of those: 150 k-points) on 4 vCPUs (AMD EPYC), summing to 2.2 min.", "r²SCAN+rVV10 relaxation in a fixed cell, 5 runs (cell with vacuum): from 57 s (30 atoms, 16 k-points, 8 steps) to 6.0 min (50 atoms, 16 k-points, 8 steps) on 16 vCPUs (Intel Xeon), summing to 13 min.", "r²SCAN+rVV10 single point with band energies, 2 runs (bands at 20 k-points, cell with vacuum): 74 s (40 atoms, 20 k-points) and 2.6 min (50 atoms, 64 k-points) on 16 vCPUs (Intel Xeon).", "r²SCAN+rVV10 single point with band energies, 2 runs (10 atoms, bands at 1 k-point): 13 s (4×4×4 k-mesh) and 14 s (98 k-points) on 4 vCPUs (AMD EPYC).", "HSE06 single point with band energies (10 atoms, 4×4×4 k-mesh, bands at 2 k-points): 36 s on 16 vCPUs (AMD EPYC).", "HSE06 single point, 3 runs: from 18 s (10 atoms, 4×4×4 k-mesh) to 99 s (30 atoms, 9 k-points, cell with vacuum) on 16 vCPUs, summing to 3.6 min.", "Together these used 21 vCPU-hours.", "These runs were for 8 cuts of its faces together."]}}